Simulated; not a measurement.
{"formula": "Mn3Cr3O8", "space_group": "C2/m", "property": "orbital make-up of the electronic states", "method": {"name": "r²SCAN+U (U = 1.7 eV on Mn and 1 eV on Cr), with Löwdin's projections of the states", "program": "our DFT code", "known_error": "In our tests on eleven compounds of Cr to Ni, VASP's U, which acts on other orbitals than our DFT code's, gave the d states 1 to 9 points more of the valence edge, in one made the lowest empty state another band's, and moved the d states' centre up by up to 0.4 eV and the anion's p down by up to 0.6 in the five where those were compared, while another choice of orbitals often changes a share by 10 to 60% of itself."}, "notes": ["Our DFT code projects the states on free atoms' orbitals, made orthogonal by Löwdin's method, and our own script averages over energy, so counts and shares are approximate.", "A shell's centre is the mean energy of the middle 80% of its filled states, over all its element's atoms, and its marks are the means around their 10% and 90% points. Its count includes its share of the bonds, so a formally empty shell has one too.", "What a shell has below the lowest energy that is counted, as in the 2s bands of N, O and F, is left out, so its count can be short.", "Energies are from the valence-band top, and states are counted down to −12 eV. A shell may have gaps between its marks, so its centre is a mean and needn't be a level. Weight in a distant band can pull a mark far out, and the centre too.", "The U lowers the filled states of the shell that it acts on and raises the empty ones, so these figures depend on its size.", "The shares of the highest filled and the lowest empty state are means over any states that are degenerate with them. Those within 0.3 eV can differ, since a flatter band nearby can outweigh that state.", "The rest of the states lies in shells that aren't named, such as most elements' outer s, or in no orbital, as between the atoms. Most metals' empty p shells aren't projected on, so their neighbours' counts and shares take in part of that weight.", "The remaining notes are on the crystal's structure and ground state.", "In our tests on oxides, the gap in r²SCAN with a U missed measured ones by 0.5 eV on average, and was about as often too wide as too narrow.", "r²SCAN+U can choose the wrong magnetic order, or give one to a crystal that really has none."], "caution": "The crystal's structure or ground state is in some doubt; see the notes after the results.", "values": {"filled_shells": {"Mn 3d": {"electrons_per_atom": 5.1, "centre_eV": -3.0, "lower_mark_eV": -5.7, "upper_mark_eV": -0.8}, "Cr 3d": {"electrons_per_atom": 4.1, "centre_eV": -2.54, "lower_mark_eV": -5.8, "upper_mark_eV": -0.6}, "O 2p": {"electrons_per_atom": 5.1, "centre_eV": -4.09, "lower_mark_eV": -6.0, "upper_mark_eV": -1.5}}, "shares_within_0.3_eV_of_the_valence_band_top_percent": {"O 2p": 45, "Mn 3d": 34, "Cr 3d": 16, "the rest": 4}, "shares_within_0.3_eV_of_the_conduction_band_bottom_percent": {"Mn 3d": 53, "O 2p": 37, "Cr 3d": 3, "the rest": 7}, "shares_of_the_highest_filled_state_percent": {"O 2p": 52, "Mn 3d": 40, "Cr 3d": 5, "the rest": 3}, "shares_of_the_lowest_empty_state_percent": {"Mn 3d": 55, "O 2p": 33, "Cr 3d": 2, "the rest": 10}}, "structure": {"cell": {"a": 10.538, "b": 5.945, "c": 5.922, "beta": 124.95}, "sites": [["Mn", "2a", 0, 0, 0], ["Mn", "4i", 0.3784, 0, 0.6323], ["Cr", "2c", 0, 0, 0.5], ["Cr", "4e", 0.25, 0.25, 0], ["O", "4i", 0.2319, 0, 0.7546], ["O", "4i", 0.2518, 0, 0.2224], ["O", "8j", 0.0177, 0.2212, 0.773]], "relaxed_in": "r²SCAN+U (U = 1.7 eV on Mn and 1 eV on Cr)", "starting_structure": "a calculated one from the Materials Project"}, "ground_state": {"method": "r²SCAN+U", "program": "our DFT code", "energy_above_hull_meV_per_atom": 9, "magnetic_order": "antiferromagnetic"}, "notes_on_the_results": {"notes": ["The remaining notes are on the crystal's structure and ground state.", "In rougher runs, whose k-points may differ, another magnetic order has nearly the lowest one's energy, and a gap in r²SCAN+U that is about 0.4 eV narrower.", "In its magnetic order, a distortion shifts atoms by up to 0.01 Å, which is averaged out in the structure that is given.", "The electrons with a U may settle in several states, and this is the lowest that a search found in this cell."]}, "run_times": {"this_property": ["Our DFT code, r²SCAN+U single point with density of states (28 atoms, 75 k-points, 700-point k-mesh for the density of states, spin-polarised): 9.3 min on 16 vCPUs (AMD EPYC)."]}}